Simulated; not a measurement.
{"formula": "Rb3Na2AgF9", "space_group": "C2/m", "property": "plasma frequency and Fermi velocity", "method": {"name": "r²SCAN", "program": "The DFT code and BoltzTraP2 26.3.1", "known_error": "In our tests on 28 metals, its plasma frequencies missed the measured ones by 13% in the median and were mostly too high, most of all in the magnets Fe and FeSn, at 1.7 and 2.6 times the measured."}, "notes": ["BoltzTraP2 interpolated the bands from 608 irreducible k-points. The sums over the Fermi surface are at 300 K, without spin–orbit coupling. The plasma frequency is Drude's, unscreened. All electrons are taken to have one mean free path λ, which isn't calculated. Correlations that make electrons heavier are left out.", "These are the figures of the magnetic order that is given, and can change much with that order.", "The remaining notes are on the crystal's structure and ground state.", "Without a U, r²SCAN can turn an insulating oxide or halide with moments into a metal.", "r²SCAN can give a metal moments that are too large, or that the real one lacks, and can choose the wrong order."], "caution": "The crystal's structure or ground state is in some doubt; see the notes after the results.", "values": {"plasma_frequency_eV": 0.51, "rms_fermi_velocity_1e5_m_per_s": 0.5, "resistivity_times_mean_free_path_1e-16_ohm_m2": 105, "lowest_plasma_frequency_eV": 0.31, "highest_plasma_frequency_eV": 0.74, "resistivity_times_mean_free_path_along_best_axis_1e-16_ohm_m2": 52.0, "resistivity_times_mean_free_path_along_worst_axis_1e-16_ohm_m2": 268, "spin_polarisation_of_current_percent": 100}, "structure": {"cell": {"a": 10.678, "b": 6.043, "c": 7.542, "beta": 90.8}, "sites": [["Rb", "2a", 0, 0, 0], ["Rb", "4i", 0.3303, 0, 0.7073], ["Na", "4i", 0.3352, 0, 0.1681], ["Ag", "2c", 0, 0, 0.5], ["F", "2b", 0, 0.5, 0], ["F", "4e", 0.25, 0.25, 0], ["F", "4i", 0.1676, 0, 0.3599], ["F", "8j", 0.0685, 0.2305, 0.6575]], "relaxed_in": "r²SCAN", "starting_structure": "a calculated one from the Alexandria database"}, "ground_state": {"method": "r²SCAN", "program": "dft", "energy_above_hull_meV_per_atom": 22, "magnetic_order": "ferromagnetic", "kind_of_order_is_decided_in_this_method": false}, "notes_on_the_results": {"notes": ["The plasma frequency is 0.74 eV along b, 0.35 along [101] and 0.31 at 21° from [10−1], with a root mean square of 0.51.", "The resistivity times λ is 52.0 × 10⁻¹⁶ Ω m² along b, 181 at 19° from the normal to the ab plane and 268 at 19° from a, with a harmonic mean of 105.", "The mean plasma frequency is 0.51 eV for the majority spin and 0.01 eV for the minority spin, which add in squares. In these sums the two spins have 0.64 and 0.00 states per eV and atom. With one relaxation time, the current's spin polarisation is 100%, in favour of the majority spin.", "The remaining notes are on the crystal's structure and ground state.", "The crystal's relaxation began in space group P-3m1 with 15 atoms in the primitive cell, and didn't keep that symmetry.", "The magnetic order is undecided, since the lowest states are too close to rank with confidence.", "The ground state's Fermi level lies about 0.1 eV below a gap of about 0.5 eV, with 1 hole between them for every 15 atoms."]}, "run_times": {"this_property": ["r²SCAN single point with band energies, 5 runs (15 atoms, 384 k-points, spin-polarised): from 54 s (bands at 234 k-points) to 2.1 min (bands at 608 k-points) on 16 vCPUs (Intel Xeon), summing to 6.1 min.", "BoltzTraP2, band interpolation and Boltzmann transport, 3 runs (15 atoms, 8 bands): from 3 s (608 irreducible k-points) to 4 s (234 irreducible k-points) on 4 vCPUs (AMD EPYC), summing to 11 s.", "Together these used 98 vCPU-minutes."]}}